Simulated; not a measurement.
{"formula": "HfNb(PO4)3", "space_group": "R3c", "property": "elastic stiffness", "method": {"name": "r²SCAN, from the stresses under strains of about 1% with the atoms relaxed, at 0 K", "program": "dft", "known_error": "In our tests of r²SCAN on semiconductors and insulators without moments, the bulk modulus was typically 6% from the measured one (167 crystals), and the shear modulus 4%, mostly too high (57)."}, "notes": ["The constants are the independent ones, in Voigt's notation, with x along a and y in the plane of a and b.", "The first three moduli are a polycrystal's, as Hill's means of Reuss's and Voigt's bounds, and they give the sound speeds and the Debye temperature. The hydrostatic bulk modulus is a single crystal's, in the limit of zero pressure. The minimum conductivity is Cahill's estimate of what vibrations alone would carry in the same solid fully disordered, at high temperature, and isn't the crystal's.", "An elastically stable crystal can still have unstable vibrations.", "The values leave out spin–orbit coupling.", "The remaining notes are on the crystal's structure and ground state.", "In a wide-gap oxide of Ti, V, Nb, Ta, Mo or W, the gap in r²SCAN is typically 0 to 15% below the measured edge of absorption, by our tests."], "caution": "Some of these results are doubtful; see the notes after them.", "structure": {"cell": {"a": 8.781, "c": 22.522}, "sites": [["Hf", "6a", 0, 0, -0.0016], ["Nb", "6a", 0, 0, 0.2155], ["P", "18b", 0.0564, 0.3813, 0.2745], ["O", "18b", 0.0231, 0.1967, 0.5534], ["O", "18b", 0.0439, 0.2003, 0.2647], ["O", "18b", 0.1453, 0.4602, 0.6179], ["O", "18b", 0.1739, 0.4665, 0.3295]], "relaxed_in": "r²SCAN", "starting_structure": "a calculated one from the Materials Project"}, "values": {"bulk_modulus_GPa": 97.9, "shear_modulus_GPa": 41.7, "young_modulus_GPa": 109, "poisson_ratio": 0.31, "elastically_stable": true, "elastic_constants_GPa": {"C11": 217, "C12": 110, "C13": 85.9, "C33": 77.3, "C44": 57.1, "C14": -14.5}, "density_g_per_cm3": 3.69, "hydrostatic_bulk_modulus_GPa": 76.3, "bulk_modulus_bounds_GPa": [76.3, 119], "shear_modulus_bounds_GPa": [34.4, 48.9], "universal_anisotropy_index": 2.7, "bulk_over_shear_modulus": 2.35, "young_moduli_along_x_y_z_GPa": [115, 115, 32.2], "linear_compressibilities_along_x_y_z_per_TPa": [-0.82, -0.82, 14.8], "longitudinal_sound_speed_km_per_s": 6.45, "transverse_sound_speed_km_per_s": 3.36, "mean_sound_speed_km_per_s": 3.76, "debye_temperature_K": 457, "minimum_lattice_thermal_conductivity_W_per_m_K": 1.2}, "ground_state": {"method": "r²SCAN", "program": "dft", "energy_above_hull_meV_per_atom": 0, "magnetic_order": "none"}, "notes_on_the_results": {"notes": ["The crystal is so anisotropic that its polycrystal's moduli are only a rough guide."]}, "run_times": {"this_property": ["r²SCAN relaxation in a fixed cell for the elastic constants, 5 runs (34 atoms, 50 k-points): from 15 s (1 step) to 69 s (7 steps) on 16 vCPUs (AMD EPYC), summing to 4.6 min."]}}